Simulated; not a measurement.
{"formula": "BaSrNi4Ge2", "space_group": "P-6m2", "property": "plasma frequency and Fermi velocity", "method": {"name": "r²SCAN", "program": "The DFT code and BoltzTraP2 26.3.1", "known_error": "In our tests on 28 metals, its plasma frequencies missed the measured ones by 13% in the median and were mostly too high, most of all in the magnets Fe and FeSn, at 1.7 and 2.6 times the measured."}, "notes": ["BoltzTraP2 interpolated the bands from 260 irreducible k-points. The sums over the Fermi surface are at 300 K, without spin–orbit coupling. The plasma frequency is Drude's, unscreened. All electrons are taken to have one mean free path λ, which isn't calculated. Correlations that make electrons heavier are left out."], "structure": {"cell": {"a": 4.112, "c": 10.798}, "sites": [["Ba", "1a", 0, 0, 0], ["Sr", "1d", "1/3", "2/3", 0.5], ["Ni", "2g", 0, 0, 0.2881], ["Ni", "2h", "1/3", "2/3", 0.2267], ["Ge", "2i", "2/3", "1/3", 0.2587]], "relaxed_in": "r²SCAN", "starting_structure": "a calculated one from the Open Quantum Materials Database"}, "values": {"plasma_frequency_eV": 4.89, "rms_fermi_velocity_1e5_m_per_s": 5.36, "resistivity_times_mean_free_path_1e-16_ohm_m2": 11.9, "lowest_plasma_frequency_eV": 0.69, "highest_plasma_frequency_eV": 5.97, "resistivity_times_mean_free_path_along_best_axis_1e-16_ohm_m2": 8.05, "resistivity_times_mean_free_path_along_worst_axis_1e-16_ohm_m2": 325}, "ground_state": {"method": "r²SCAN", "program": "dft", "energy_above_hull_meV_per_atom": 21, "magnetic_order": "none"}, "notes_on_the_results": {"notes": ["The plasma frequency is 5.97 eV in the ab plane and 0.69 along c, with a root mean square of 4.89. On their own k-mesh, these sums have 0.63 states per eV and atom at the Fermi level.", "The resistivity times λ is 8.05 × 10⁻¹⁶ Ω m² in the ab plane and 325 along c, with a harmonic mean of 11.9."]}, "run_times": {"this_property": ["r²SCAN single point with band energies, 2 runs (8 atoms, 400 k-points): 24 s (bands at 48 k-points) and 36 s (bands at 120 k-points) on 4 vCPUs (AMD EPYC).", "r²SCAN single point with band energies, 3 runs (8 atoms, 400 k-points): from 19 s (bands at 260 k-points) to 30 s (bands at 320 k-points) on 16 vCPUs (AMD EPYC), summing to 72 s.", "BoltzTraP2, band interpolation and Boltzmann transport, 3 runs (8 atoms, 6 bands): from 7 s (120 irreducible k-points) to 9 s (48 irreducible k-points) on 4 vCPUs, summing to 24 s.", "Together these used 25 vCPU-minutes."]}}